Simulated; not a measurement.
{"series": "Scattering at one chosen face of each conductor, with an ordered layer of O, with one on each of the face's smallest repeats", "what_changes": "the conductor, and with it the face", "about": "These values are gathered from the members' own records, and the series may have further members that aren't given here. A pair of members is compared in the methods that have both. The methods disagree on it if two put it in opposite orders, each by more than any stated margin, and it's otherwise too close to tell if one is within that margin. Signs are counted likewise. A percentage is null where the mean size is within the margin. Agreement between methods doesn't show that they're right.", "quantities": [{"quantity": "drift_lost", "methods_and_checks": ["Plane-wave PAW DFT in the DFT code gave the probabilities with which the face reflects each Bloch state at the Fermi level of a half-infinite crystal into each other one. Boltzmann's equation then gave what that costs a current along the face, with the crystal's own band velocities and one mean free path for all states. Nothing is fitted. Structures were relaxed in r²SCAN (with rVV10 under a sheet), in cells about 1 nm wide, but for steps and ordered layers. A learned potential first relaxed any defects and roughness, and annealed or melted any cover that was laid at random, which may have ordered. All methods share those structures. Faces and their endings were chosen by their geometry, and not by their energies. drift_lost is 0 for a face that keeps every electron's velocity along it, and 1 for a diffuse one, and it passes 1 where electrons are turned back. One minus it is the specularity that gives a thick film the same resistivity under Fuchs' boundary condition on this crystal's own Fermi surface. That isn't the one that the free-electron formula would fit, nor the share that keeps its wavevector. The added resistivity times the thickness is for one such face on a film that is much thicker than the mean free path, and doesn't depend on that path. Both are means over the current's directions in the face, unless one is named. A point defect's cross-section is the rise in drift_lost over the flat bare face's, times the area for each defect. The atoms are frozen. Left out are roughness on scales beyond the cell, any conduction by surface states or by a covering layer itself, collisions while an electron lingers at the face, and a thin film's own quantised bands. This method missed its lab check. The main method differed from 14 measured rises in resistivity of thin single-crystal films, of 6 elemental metals, by a factor of 1.8 on average (all too low), with a guessed roughness or cover and the other face diffuse. In the one magnet it was over fourfold too low. It differed from 12 measured effects of covering or roughening a face by a factor of 2.0 on average, and on differences between one metal's covers did hardly better than predicting none. Nearly all of those measurements are from one laboratory. No compound has a firm check. Earlier calculations of scattering at faces missed too. For adsorbates in eight small cells, a cutoff of 570 eV, a thicker slab and a denser self-consistent mesh each moved drift_lost by at most 1.5%, four times the summed k-points by at most 3% (but one bare face's by 7%), and a deeper and finer relaxation by at most 6%. Cells 1.5 times as wide moved it by at most 3% for four rough faces and by +13% for an oxidised one, and raised four lone adsorbates' cross-sections by 0 to 23%. A smearing of 0.2 eV can itself change a face's reflections. Quantum wave packets, in tight-binding models fitted to DFT, were run on wide unrelaxed films 4 to 10 nm thick, with a lifetime of 15 fs. Their rise over the bulk's resistivity was the following multiple of this model's for the same finite film: 1.07 to 1.4 for rough Cu(111) and Cu(100), 1.4 to 1.6 for rough Rh(111), 1.6 to 2.4 for rough Mo(100), 0.8 to 0.9 for flat Cu(111), 1.2 to 1.3 for flat Rh(111), and 1.6 to 1.9 for flat Mo(100). On flat Cu(100) they gave a rise of 2 to 4%, where this model gives under 0.5%."], "members": [{"member": "Cu(111)", "note": "It has one in each 5.5 Å². The layer's amount and order were imposed, and its stability wasn't tested. The layer was given the face's own period, so it can change no wavevector along it, as one with a moiré or with disorder could. On Cu(111) at most one state arrives with each such wavevector, so every such layer has the bare face's value by construction.", "r²SCAN": 0.198, "PBEsol": 0.199, "LAK": 0.203}, {"member": "Al(111)", "note": "It has one in each 6.9 Å². The layer's amount and order were imposed, and its stability wasn't tested. The layer was given the face's own period, so it can change no wavevector along it, as one with a moiré or with disorder could.", "r²SCAN": 0.722, "PBEsol": 0.748, "LAK": 0.741}, {"member": "Co(0001)"}, {"member": "CoAl(110)"}, {"member": "CoSi2(111), ending in Si that lies 0.77 Å above the next layer, of Co", "note": "It has one in each 12.2 Å². The layer's amount and order were imposed, and its stability wasn't tested. The layer was given the face's own period, so it can change no wavevector along it, as one with a moiré or with disorder could.", "r²SCAN": 0.308, "PBEsol": 0.336, "LAK": 0.286}, {"member": "Ir(111)", "note": "It has one in each 6.4 Å². The layer's amount and order were imposed, and its stability wasn't tested. The layer was given the face's own period, so it can change no wavevector along it, as one with a moiré or with disorder could.", "r²SCAN": 0.495, "PBEsol": 0.516, "LAK": 0.473, "PBEsol+SOC": 0.494}, {"member": "IrAl(110)", "note": "It has one in each 12.7 Å². The layer's amount and order were imposed, and its stability wasn't tested. The layer was given the face's own period, so it can change no wavevector along it, as one with a moiré or with disorder could.", "r²SCAN": 0.364, "PBEsol": 0.346, "LAK": 0.399, "PBEsol+SOC": 0.278}, {"member": "NiAl(110)", "note": "It has one in each 11.6 Å². The layer's amount and order were imposed, and its stability wasn't tested. The layer was given the face's own period, so it can change no wavevector along it, as one with a moiré or with disorder could.", "r²SCAN": 0.82, "PBEsol": 0.81, "LAK": 0.852}, {"member": "NiSi2(111), ending in Si that lies 0.78 Å above the next layer, of Ni", "note": "It has one in each 12.6 Å². The layer's amount and order were imposed, and its stability wasn't tested. The layer was given the face's own period, so it can change no wavevector along it, as one with a moiré or with disorder could.", "r²SCAN": 0.527, "PBEsol": 0.539, "LAK": 0.532}, {"member": "Rh(111)", "note": "It has one in each 6.2 Å². The layer's amount and order were imposed, and its stability wasn't tested. The layer was given the face's own period, so it can change no wavevector along it, as one with a moiré or with disorder could.", "r²SCAN": 0.518, "PBEsol": 0.516, "LAK": 0.531}, {"member": "RhAl(110)", "note": "It has one in each 12.6 Å². The layer's amount and order were imposed, and its stability wasn't tested. The layer was given the face's own period, so it can change no wavevector along it, as one with a moiré or with disorder could.", "r²SCAN": 0.125, "PBEsol": 0.124, "LAK": 0.118}, {"member": "Ru(0001)", "note": "It has one in each 6.3 Å². The layer's amount and order were imposed, and its stability wasn't tested. The layer was given the face's own period, so it can change no wavevector along it, as one with a moiré or with disorder could.", "r²SCAN": 0.031, "PBEsol": 0.03, "LAK": 0.031}, {"member": "RuAl(110)", "note": "It has one in each 12.6 Å². The layer's amount and order were imposed, and its stability wasn't tested. The layer was given the face's own period, so it can change no wavevector along it, as one with a moiré or with disorder could.", "r²SCAN": 0.463, "PBEsol": 0.478, "LAK": 0.428}, {"member": "W(110)", "note": "It has one in each 7.1 Å². The layer's amount and order were imposed, and its stability wasn't tested. The layer was given the face's own period, so it can change no wavevector along it, as one with a moiré or with disorder could.", "r²SCAN": 0.076, "PBEsol": 0.101, "LAK": 0.059, "PBEsol+SOC": 0.074}]}, {"quantity": "one face's added resistivity times the film's thickness, in µΩ cm nm", "methods_and_checks": ["Plane-wave PAW DFT in the DFT code gave the probabilities with which the face reflects each Bloch state at the Fermi level of a half-infinite crystal into each other one. Boltzmann's equation then gave what that costs a current along the face, with the crystal's own band velocities and one mean free path for all states. Nothing is fitted. Structures were relaxed in r²SCAN (with rVV10 under a sheet), in cells about 1 nm wide, but for steps and ordered layers. A learned potential first relaxed any defects and roughness, and annealed or melted any cover that was laid at random, which may have ordered. All methods share those structures. Faces and their endings were chosen by their geometry, and not by their energies. drift_lost is 0 for a face that keeps every electron's velocity along it, and 1 for a diffuse one, and it passes 1 where electrons are turned back. One minus it is the specularity that gives a thick film the same resistivity under Fuchs' boundary condition on this crystal's own Fermi surface. That isn't the one that the free-electron formula would fit, nor the share that keeps its wavevector. The added resistivity times the thickness is for one such face on a film that is much thicker than the mean free path, and doesn't depend on that path. Both are means over the current's directions in the face, unless one is named. A point defect's cross-section is the rise in drift_lost over the flat bare face's, times the area for each defect. The atoms are frozen. Left out are roughness on scales beyond the cell, any conduction by surface states or by a covering layer itself, collisions while an electron lingers at the face, and a thin film's own quantised bands. This method missed its lab check. The main method differed from 14 measured rises in resistivity of thin single-crystal films, of 6 elemental metals, by a factor of 1.8 on average (all too low), with a guessed roughness or cover and the other face diffuse. In the one magnet it was over fourfold too low. It differed from 12 measured effects of covering or roughening a face by a factor of 2.0 on average, and on differences between one metal's covers did hardly better than predicting none. Nearly all of those measurements are from one laboratory. No compound has a firm check. Earlier calculations of scattering at faces missed too. For adsorbates in eight small cells, a cutoff of 570 eV, a thicker slab and a denser self-consistent mesh each moved drift_lost by at most 1.5%, four times the summed k-points by at most 3% (but one bare face's by 7%), and a deeper and finer relaxation by at most 6%. Cells 1.5 times as wide moved it by at most 3% for four rough faces and by +13% for an oxidised one, and raised four lone adsorbates' cross-sections by 0 to 23%. A smearing of 0.2 eV can itself change a face's reflections. Quantum wave packets, in tight-binding models fitted to DFT, were run on wide unrelaxed films 4 to 10 nm thick, with a lifetime of 15 fs. Their rise over the bulk's resistivity was the following multiple of this model's for the same finite film: 1.07 to 1.4 for rough Cu(111) and Cu(100), 1.4 to 1.6 for rough Rh(111), 1.6 to 2.4 for rough Mo(100), 0.8 to 0.9 for flat Cu(111), 1.2 to 1.3 for flat Rh(111), and 1.6 to 1.9 for flat Mo(100). On flat Cu(100) they gave a rise of 2 to 4%, where this model gives under 0.5%."], "members": [{"member": "Cu(111)", "note": "It has one in each 5.5 Å². The layer's amount and order were imposed, and its stability wasn't tested. The layer was given the face's own period, so it can change no wavevector along it, as one with a moiré or with disorder could. On Cu(111) at most one state arrives with each such wavevector, so every such layer has the bare face's value by construction.", "r²SCAN": 2.31, "PBEsol": 2.3, "LAK": 2.38}, {"member": "Al(111)", "note": "It has one in each 6.9 Å². The layer's amount and order were imposed, and its stability wasn't tested. The layer was given the face's own period, so it can change no wavevector along it, as one with a moiré or with disorder could.", "r²SCAN": 6.84, "PBEsol": 6.68, "LAK": 7.17}, {"member": "Co(0001)"}, {"member": "CoAl(110)"}, {"member": "CoSi2(111), ending in Si that lies 0.77 Å above the next layer, of Co", "note": "It has one in each 12.2 Å². The layer's amount and order were imposed, and its stability wasn't tested. The layer was given the face's own period, so it can change no wavevector along it, as one with a moiré or with disorder could.", "r²SCAN": 5.82, "PBEsol": 6.25, "LAK": 5.46}, {"member": "Ir(111)", "note": "It has one in each 6.4 Å². The layer's amount and order were imposed, and its stability wasn't tested. The layer was given the face's own period, so it can change no wavevector along it, as one with a moiré or with disorder could.", "r²SCAN": 2.9, "PBEsol": 3.03, "LAK": 2.8, "PBEsol+SOC": 3.08}, {"member": "IrAl(110)", "note": "It has one in each 12.7 Å². The layer's amount and order were imposed, and its stability wasn't tested. The layer was given the face's own period, so it can change no wavevector along it, as one with a moiré or with disorder could.", "r²SCAN": 15.82, "PBEsol": 14.13, "LAK": 19.46, "PBEsol+SOC": 12.08}, {"member": "NiAl(110)", "note": "It has one in each 11.6 Å². The layer's amount and order were imposed, and its stability wasn't tested. The layer was given the face's own period, so it can change no wavevector along it, as one with a moiré or with disorder could.", "r²SCAN": 11.36, "PBEsol": 11.15, "LAK": 11.85}, {"member": "NiSi2(111), ending in Si that lies 0.78 Å above the next layer, of Ni", "note": "It has one in each 12.6 Å². The layer's amount and order were imposed, and its stability wasn't tested. The layer was given the face's own period, so it can change no wavevector along it, as one with a moiré or with disorder could.", "r²SCAN": 15.98, "PBEsol": 15.26, "LAK": 16.68}, {"member": "Rh(111)", "note": "It has one in each 6.2 Å². The layer's amount and order were imposed, and its stability wasn't tested. The layer was given the face's own period, so it can change no wavevector along it, as one with a moiré or with disorder could.", "r²SCAN": 2.69, "PBEsol": 2.7, "LAK": 2.75}, {"member": "RhAl(110)", "note": "It has one in each 12.6 Å². The layer's amount and order were imposed, and its stability wasn't tested. The layer was given the face's own period, so it can change no wavevector along it, as one with a moiré or with disorder could.", "r²SCAN": 3.53, "PBEsol": 3.45, "LAK": 3.45}, {"member": "Ru(0001)", "note": "It has one in each 6.3 Å². The layer's amount and order were imposed, and its stability wasn't tested. The layer was given the face's own period, so it can change no wavevector along it, as one with a moiré or with disorder could.", "r²SCAN": 0.22, "PBEsol": 0.22, "LAK": 0.22}, {"member": "RuAl(110)", "note": "It has one in each 12.6 Å². The layer's amount and order were imposed, and its stability wasn't tested. The layer was given the face's own period, so it can change no wavevector along it, as one with a moiré or with disorder could.", "r²SCAN": 5.05, "PBEsol": 5.2, "LAK": 4.69}, {"member": "W(110)", "note": "It has one in each 7.1 Å². The layer's amount and order were imposed, and its stability wasn't tested. The layer was given the face's own period, so it can change no wavevector along it, as one with a moiré or with disorder could.", "r²SCAN": 1.11, "PBEsol": 1.36, "LAK": 0.95, "PBEsol+SOC": 1.17}]}]}